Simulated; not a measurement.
{"formula": "SrCa2BN3", "space_group": "P4/mmm", "property": "infrared spectrum", "method": {"name": "r²SCAN, from the harmonic vibrations at Γ and the Born charges", "program": "dft", "known_error": "In our tests of r²SCAN on 200 measured infrared and Raman lines of 41 crystals, half of the frequencies were within 1.6% and nine in ten within 7%, soft ones worst, but no intensity was compared with a measurement."}, "notes": ["By symmetry, the optical modes are 2A1g + 2Eg, seen in Raman spectra alone; and 4A2u + 4Eu, seen in infrared spectra alone.", "Only a few kinds of bond are examined in naming a mode's motion, so it may also stretch others.", "The lines are at their harmonic, transverse frequencies. Stability away from Γ wasn't calculated. Intensities are areas, averaged over directions and for a mole of the formula as it's written. A relative one has the largest as 100, and is null where symmetry forbids the line. Brackets give the direction of the field that is absorbed. Only the main shares of the kinetic energy are given."], "caution": "The crystal's structure or ground state is in some doubt; see the notes after the results.", "values": {"infrared_active_lines": 8, "strongest_line_cm-1": 1706, "its_intensity_km_per_mol": 2312, "total_intensity_km_per_mol": 7105, "highest_polar_longitudinal_frequency_cm-1": 1758, "lines": [{"frequency_cm-1": 103, "symmetry": "Eg", "relative_intensity": null, "raman_active": true, "kinetic_energy": "Ca 61%, N 39%"}, {"frequency_cm-1": 140, "symmetry": "Eu (⊥ c)", "relative_intensity": 2, "raman_active": false, "kinetic_energy": "Sr 49%, N 24%, Ca 19%"}, {"frequency_cm-1": 180, "symmetry": "Eg", "relative_intensity": null, "raman_active": true, "kinetic_energy": "N 61%, Ca 39%", "motion": "turns BN₂ groups"}, {"frequency_cm-1": 187, "symmetry": "A2u (∥ c)", "relative_intensity": 7, "raman_active": false, "kinetic_energy": "Sr 57%, N 21%"}, {"frequency_cm-1": 194, "symmetry": "Eu (⊥ c)", "relative_intensity": 54, "raman_active": false, "kinetic_energy": "Ca 45%, N 41%"}, {"frequency_cm-1": 261, "symmetry": "A2u (∥ c)", "relative_intensity": 15, "raman_active": false, "kinetic_energy": "Ca 42%, N 40%, B 15%"}, {"frequency_cm-1": 274, "symmetry": "Eu (⊥ c)", "relative_intensity": 64, "raman_active": false, "kinetic_energy": "N 90%"}, {"frequency_cm-1": 303, "symmetry": "A1g", "relative_intensity": null, "raman_active": true, "kinetic_energy": "Ca 100%"}, {"frequency_cm-1": 482, "symmetry": "A2u (∥ c)", "relative_intensity": 61, "raman_active": false, "kinetic_energy": "N 91%"}, {"frequency_cm-1": 601, "symmetry": "Eu (⊥ c)", "relative_intensity": 4, "raman_active": false, "kinetic_energy": "B 75%, N 25%", "motion": "bends BN₂ groups"}, {"frequency_cm-1": 1042, "symmetry": "A1g", "relative_intensity": null, "raman_active": true, "kinetic_energy": "N 100%", "motion": "stretches B–N symmetrically"}, {"frequency_cm-1": 1706, "symmetry": "A2u (∥ c)", "relative_intensity": 100, "raman_active": false, "kinetic_energy": "B 72%, N 28%", "motion": "stretches B–N antisymmetrically"}]}, "structure": {"cell": {"a": 3.679, "c": 8.175}, "sites": [["Sr", "1a", 0, 0, 0], ["Ca", "2h", 0.5, 0.5, 0.2771], ["B", "1b", 0, 0, 0.5], ["N", "1c", 0.5, 0.5, 0], ["N", "2g", 0, 0, 0.3351]], "relaxed_in": "r²SCAN", "starting_structure": "a calculated one, made by putting other elements into a structure from the Materials Project or the Crystallography Open Database and relaxing it with the learned potential PET-OMat"}, "ground_state": {"method": "r²SCAN", "program": "dft", "energy_above_hull_meV_per_atom": 44, "magnetic_order": "none"}, "notes_on_the_results": {"notes": ["The Born charges, as means over directions and each element's atoms, are 2.49 for Sr, 2.29 for Ca, 0.93 for B and −2.67 for N. A line's dipole needn't follow from the mean Born charges, since their principal values run from −0.36 to 3.51 for B and from −3.96 to −1.66 for N.", "The remaining notes are on the crystal's structure and ground state.", "In r²SCAN, a gap as narrow as this crystal's is often half the real one, or less."]}, "run_times": {"this_property": ["r²SCAN DFPT Γ-point phonons, permittivity and Born charges with their ground state (7 atoms, 384 k-points, 1,372-point k-mesh for the density and further k-points of its own for the field's response): 19 s on 16 vCPUs (AMD EPYC)."]}}